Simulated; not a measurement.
{"formula": "LaRh6Si4", "space_group": "P-6m2", "property": "plasma frequency and Fermi velocity", "method": {"name": "r²SCAN", "program": "The DFT code and BoltzTraP2 26.3.1", "known_error": "In our tests on 28 metals, its plasma frequencies missed the measured ones by 13% in the median and were mostly too high, most of all in the magnets Fe and FeSn, at 1.7 and 2.6 times the measured."}, "notes": ["BoltzTraP2 interpolated the bands from 273 irreducible k-points. The sums over the Fermi surface are at 300 K, without spin–orbit coupling. The plasma frequency is Drude's, unscreened. All electrons are taken to have one mean free path λ, which isn't calculated. Correlations that make electrons heavier are left out."], "values": {"plasma_frequency_eV": 3.43, "rms_fermi_velocity_1e5_m_per_s": 4.64, "resistivity_times_mean_free_path_1e-16_ohm_m2": 20.4, "lowest_plasma_frequency_eV": 3.25, "highest_plasma_frequency_eV": 3.78, "resistivity_times_mean_free_path_along_best_axis_1e-16_ohm_m2": 17.6, "resistivity_times_mean_free_path_along_worst_axis_1e-16_ohm_m2": 22.2}, "structure": {"cell": {"a": 7.009, "c": 3.815}, "sites": [["La", "1a", 0, 0, 0], ["Rh", "3j", 0.5326, 0.4674, 0], ["Rh", "3k", 0.2008, 0.7992, 0.5], ["Si", "1c", "1/3", "2/3", 0], ["Si", "3k", 0.796, 0.204, 0.5]], "relaxed_in": "r²SCAN", "starting_structure": "a calculated one from the Open Quantum Materials Database"}, "ground_state": {"method": "r²SCAN", "program": "dft", "energy_above_hull_meV_per_atom": 0, "magnetic_order": "none"}, "notes_on_the_results": {"notes": ["The plasma frequency is 3.25 eV in the ab plane and 3.78 along c, with a root mean square of 3.43. On their own k-mesh, these sums have 0.31 states per eV and atom at the Fermi level.", "The resistivity times λ is 22.2 × 10⁻¹⁶ Ω m² in the ab plane and 17.6 along c, with a harmonic mean of 20.4."]}, "run_times": {"this_property": ["r²SCAN single point with band energies (11 atoms, 360 k-points, bands at 56 k-points): 22 s on 4 vCPUs (AMD EPYC).", "r²SCAN single point with band energies, 4 runs (11 atoms, 360 k-points): from 11 s (bands at 126 k-points) to 24 s (bands at 320 k-points) on 16 vCPUs (AMD EPYC), summing to 74 s.", "BoltzTraP2, band interpolation and Boltzmann transport, 3 runs (11 atoms, 6 bands): from 4 s (126 irreducible k-points) to 6 s (273 irreducible k-points) on 4 vCPUs (AMD EPYC), summing to 15 s.", "Together these used 22 vCPU-minutes."]}}